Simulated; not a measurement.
{"formula": "BaCaPCl", "space_group": "R3m", "property": "relaxed structure and formation energy", "method": {"name": "r²SCAN+rVV10", "program": "dft"}, "notes": ["A learned potential took the relaxation's first steps, and DFT finished it. No distortion of lower symmetry was looked for, except any that an order of spins or orbitals brings, so the crystal may be unstable against one.", "The hull is built from a list of measured and predicted phases of these elements, in the same method. Most of those were relaxed by a learned potential and then loosely by DFT, which in a few left the potential's cell as it was.", "The formation energy is relative to bcc Ba, fcc Ca, black P (measured enthalpies usually start from red P or else from white P, which lies higher) and Cl₂ molecules.", "Our list of phases has no other structure of this formula, so none was compared.", "The gap in r²SCAN+rVV10 is typically 20 to 30% too narrow, by our tests."], "values": {"formation_energy_eV_per_atom": -1.944, "energy_above_hull_meV_per_atom": 44, "cohesive_energy_eV_per_atom": 4.27, "band_gap_eV": 1.51, "gap_is_direct": false, "least_direct_gap_eV": 1.64, "density_g_per_cm3": 3.4, "volume_Å3_per_atom": 29.8, "magnetic_order": "none", "dimensions_of_bonding": 3, "is_polar": true, "nearest_neighbours_Å": {"Ca–P": 2.87, "Ba–P": 3.1, "Ca–Cl": 3.14}, "neighbours": {"Ba": "3 P at 3.10 Å and 3 Cl at 3.32 Å [BaP₃Cl₃ octahedron, angles 83 to 93°]", "Ca": "3 P at 2.87 Å and 3 Cl at 3.14 Å [CaP₃Cl₃ octahedron, angles 85 to 100°]", "P": "3 Ca at 2.87 Å and 3 Ba at 3.10 Å", "Cl": "3 Ca at 3.14 Å and 3 Ba at 3.32 Å"}, "lowest_mixture_of_other_formulas": [{"formula": "Ca8P5Cl", "space_group": "I-4", "share_of_atoms": 0.438, "formation_energy_eV_per_atom": -1.535, "structure_is_from": "Alexandria"}, {"formula": "Ba2PCl", "space_group": "R-3m", "share_of_atoms": 0.375, "formation_energy_eV_per_atom": -1.997, "structure_is_from": "the Materials Project"}, {"formula": "BaCl2", "space_group": "Pnma", "share_of_atoms": 0.188, "formation_energy_eV_per_atom": -3.03, "structure_is_from": "the Materials Project"}], "energy_above_that_mixture_meV_per_atom": 44}, "structure": {"cell": {"a": 4.395, "c": 21.377}, "sites": [["Ba", "3a", 0, 0, 0], ["Ca", "3a", 0, 0, 0.48], ["P", "3a", 0, 0, 0.7502], ["Cl", "3a", 0, 0, 0.2335]], "relaxed_in": "r²SCAN+rVV10", "before_relaxation": {"source": "a calculated one from the Alexandria database", "space_group": "R3m", "cell": {"a": 4.425, "c": 21.92}, "sites": [["Ba", "3a", 0, 0, 0], ["Ca", "3a", 0, 0, 0.4774], ["P", "3a", 0, 0, 0.749], ["Cl", "3a", 0, 0, 0.2327]]}}, "notes_on_the_results": {"notes": ["Through its 3 P and 3 Cl, Ba shares edges with 6 Ba and 6 Ca, and corners with 6 Ca. Through its 3 P and 3 Cl, Ca shares edges with 6 Ba and 6 Ca, and corners with 6 Ba.", "No moments survive from a start with parallel spins.", "The band gap is indirect, from Γ to the zone-boundary point k = (0, 0.5, 1). The least direct gap lies at the zone-boundary point k = (0, 0.5, 1). Here k is in the reciprocal axes of the conventional cell."], "on_the_method": {"known_error": "On compounds with a large volume per atom in our tests, it missed measured formation enthalpies by 0.06 eV per atom and volumes by 1.7% on average. Its competing phases and elements may have used any of our builds. Put on one zero, their energies agreed within 0.13 meV per atom in nine of ten, but about one magnetic run in fifty ended in another state."}}, "run_times": {"relaxation_and_ground_state": ["The learned potential PET-MAD, first guess at the structure, which DFT may not use (4 atoms): 14 s on 4 vCPUs (AMD EPYC).", "r²SCAN+rVV10 single point, 2 runs (4 atoms): 8 s (108 k-points, spin-polarised) and 19 s (392 k-points) on 4 vCPUs (Intel Xeon).", "r²SCAN+rVV10 relaxation (4 atoms, 108 k-points, 6 steps): 20 s on 4 vCPUs (Intel Xeon).", "r²SCAN+rVV10 single point with band energies, 2 runs (4 atoms, 108 k-points): 6 s (bands at 8 k-points) and 14 s (bands at 68 k-points) on 4 vCPUs (Intel Xeon).", "Together these used 5.4 vCPU-minutes."]}}